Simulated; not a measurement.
{"formula": "Y2MgPt4Si3", "space_group": "P-4m2", "property": "relaxed structure and formation energy", "method": {"name": "r²SCAN", "program": "our DFT code", "known_error": "On alloys and other crystals with few anions or none in our tests, it missed measured formation enthalpies by 0.05 eV per atom and volumes by 1.5% on average. Its competing phases and elements may have used any of our builds. Put on one zero, their energies agreed within 0.13 meV per atom in nine of ten, but about one magnetic run in fifty ended in another state."}, "notes": ["A learned potential took the relaxation's first steps, and DFT finished it. No distortion of lower symmetry was looked for, except any that an order of spins or orbitals brings, so the crystal may be unstable against one.", "The values with spin–orbit coupling rest on a further run, with no atom moved. All the others leave it out. In our tests on six compounds, our DFT code and VASP differed by 0.01 eV per atom on average in the coupling's effect on the formation energy.", "The hull is built from a list of measured and predicted phases of these elements, in the same method. Most of those were relaxed by a learned potential and then loosely by DFT, which in a few left the potential's cell as it was.", "In our tests the cohesive energies of 22 transition metals missed by 0.4 eV per atom on average, and a compound carries its elements' errors in proportion.", "The states at the Fermi level are averaged over about 0.1 eV.", "A label such as Pt1 counts that element's sites, in the structure's order.", "The formation energy is relative to hcp Y (ferromagnetic in r²SCAN, unlike the real metal; the moments lower that metal by about 40 meV per Y atom), hcp Mg, fcc Pt and diamond Si.", "Our list of phases has no other structure of this formula, so none was compared."], "values": {"formation_energy_eV_per_atom": -1.125, "energy_above_hull_meV_per_atom": 31, "cohesive_energy_eV_per_atom": 5.79, "band_gap_eV": 0.0, "states_at_fermi_level_per_eV_per_atom": 0.43, "unenhanced_sommerfeld_coefficient_mJ_per_K2_per_mol_of_atoms": 1.02, "density_g_per_cm3": 10.01, "volume_Å3_per_atom": 17.7, "magnetic_order": "none", "formation_energy_with_spin_orbit_eV_per_atom": -1.11, "band_gap_with_spin_orbit_eV": 0.0, "states_at_fermi_level_with_spin_orbit_per_eV_per_atom": 0.45, "dimensions_of_bonding": 3, "is_polar": false, "nearest_neighbours_Å": {"Pt–Si": 2.33, "Mg–Pt": 2.54, "Y–Pt": 3.15}, "neighbours": {"Y": "8 Pt (4 at 3.15 and 4 at 3.26 Å), 6 Si (4 at 3.17 and 2 at 3.34 Å) and 2 Mg at 3.34 Å [1 more Si at 3.83 Å]", "Mg": "4 Pt at 2.54 Å, 4 Si at 2.94 Å and 4 Y at 3.34 Å [distorted cuboctahedron]", "Pt1 and Pt2": "4 Si at 2.46 Å, 4 Pt at 2.94 Å and 4 Y at 3.26 Å", "Pt3": "3 Si (1 at 2.33 and 2 at 2.54 Å), 2 Mg at 2.54 Å and 4 Y at 3.15 Å", "Si1": "4 Pt at 2.54 Å, 4 Mg at 2.94 Å and 4 Y at 3.34 Å [distorted cuboctahedron]", "Si2": "5 Pt (1 at 2.33 and 4 at 2.46 Å) and 4 Y at 3.17 Å"}, "shortest_distances_of_other_pairs_Å": {"Si–Si": 3.95}, "lowest_mixture_of_other_formulas": [{"formula": "Y2Pt3Si2", "space_group": "Pbam", "share_of_atoms": 0.525, "formation_energy_eV_per_atom": -1.297, "structure_is_by_analogy": true}, {"formula": "Mg4Pt4Si3", "space_group": "C2/c", "share_of_atoms": 0.275, "formation_energy_eV_per_atom": -0.844, "structure_is_by_analogy": true}, {"formula": "YPt2Si2", "space_group": "P4/nmm", "share_of_atoms": 0.125, "formation_energy_eV_per_atom": -1.167, "structure_is_from": "the Materials Project"}, {"formula": "YPtSi", "space_group": "Pmmn", "share_of_atoms": 0.075, "formation_energy_eV_per_atom": -1.292, "structure_is_by_analogy": true}], "energy_above_that_mixture_meV_per_atom": 31}, "structure": {"cell": {"a": 4.157, "c": 10.244}, "sites": [["Y", "2g", 0, 0.5, 0.255], ["Mg", "1a", 0, 0, 0], ["Pt", "1c", 0.5, 0.5, 0.5], ["Pt", "1d", 0, 0, 0.5], ["Pt", "2g", 0, 0.5, 0.8566], ["Si", "1b", 0.5, 0.5, 0], ["Si", "2g", 0, 0.5, 0.629]], "relaxed_in": "r²SCAN", "before_relaxation": {"source": "a calculated one from the Alexandria database", "space_group": "P-4m2", "cell": {"a": 4.191, "c": 10.251}, "sites": [["Y", "2g", 0, 0.5, 0.2548], ["Mg", "1a", 0, 0, 0], ["Pt", "1c", 0.5, 0.5, 0.5], ["Pt", "1d", 0, 0, 0.5], ["Pt", "2g", 0, 0.5, 0.8572], ["Si", "1b", 0.5, 0.5, 0], ["Si", "2g", 0, 0.5, 0.6287]]}}, "notes_on_the_results": {"notes": ["No lower state came from starting with parallel or opposed spins."]}, "run_times": {"relaxation_and_ground_state": ["The learned potential PET-MAD, first guess at the structure, which DFT may not use (10 atoms): 15 s on 4 vCPUs (AMD EPYC).", "Our DFT code, r²SCAN single point, 9 runs (10 atoms): from 8 s (256 k-points, light settings) to 22 s (486 k-points) on 4 vCPUs (AMD EPYC), summing to 1.9 min.", "Our DFT code, r²SCAN single point, 3 runs (20 atoms, spin-polarised, light settings): from 19 s (98 k-points) to 32 s (128 k-points) on 16 vCPUs (AMD EPYC), summing to 73 s.", "Our DFT code, r²SCAN relaxation, 2 runs (10 atoms): 14 s (256 k-points, 5 steps) and 14 s (486 k-points, 4 steps) on 16 vCPUs (AMD EPYC).", "Our DFT code, r²SCAN single point with band energies (10 atoms, 256 k-points, bands at 126 k-points): 12 s on 16 vCPUs (AMD EPYC).", "Our DFT code, r²SCAN single point with density of states (10 atoms, 147 k-points, 1,176-point k-mesh for the density of states): 18 s on 4 vCPUs (AMD EPYC).", "Our DFT code, r²SCAN+SOC single point with density of states (10 atoms, 147 k-points, 1,176-point k-mesh for the density of states): 38 s on 16 vCPUs (AMD EPYC).", "Together these used 50 vCPU-minutes."]}}